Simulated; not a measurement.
{"subject": "A step of wet etching: the Al–O bond of Al(OH)₂(H₂O)–OSi(OH)₃, attacked in water by acetic acid, with 3 further water molecules", "context": "The cluster is a free molecule that stands for one site of a silicate of Al, with no lattice to hold it. A metal starts with at most four neighbours here, fewer than it has in many solids, and so may react far more easily than its film. Its levels include its uptake of water, which is taken to be fast, so they aren't like for like with a nonmetal's. It can take up only the case's own few waters, which it shares with any second metal, so it may still have too few. The etchant is met in etchants and developers with acetic acid. Clusters and etchants are crossed systematically, so this needn't be a workable etch, and one step's rate isn't a film's etch rate.", "cluster_smiles": "O[Si](O)(O)[O:2][Al:1]([OH])([OH])<-[OH2]", "etchant_smiles": "[OH:3]C(C)=O", "numbered_atoms": "1 is the centre, 2 leaves it, and 3 or an atom like it attacks. Protons on N, O, S and halogens are free to move, so the names are of the starting forms.", "total_charge": 0, "method": {"search": "A learned potential (OrbMol-v2), with a correction for the solvent that we fitted to DFT, searched at random for the complexes, intermediates and saddles, with protons passing directly or by way of the other molecules. It kept only paths on which the named etchant breaks the named bond, though a water may bind the centre too, and which leave the cluster's other bonds whole. So an attack by another of the molecules, on another bond or on a capping group may be faster. It also left out structures with a further bridge to a metal, which can be much lower. Most of that search ran on a quicker network that we taught to copy the potential, which then refined the lowest. A second search tried more of the waters on each metal, and other ways of sharing them and their protons, at the minima and saddles of the likelier paths, and a third did so again at those that then seemed to decide the barrier. DFT converged those that seemed clearly lower, and ωB97M-V chose among them. B3LYP-D4 binds each of a metal's ligands about 10 kJ/mol more weakly than ωB97M-V. That, and its liking for H₃O⁺, were then allowed for in choosing those forms, the paths and the side wells. All structures are closed shells, so no path by way of radicals, or of the solid's own electrons and holes, was searched.", "structures_and_vibrations": "B3LYP-D4 in PySCF, in a C-PCM continuum of water with SMD's radii (but at least 2 Å for metals), then converged the lowest candidates, followed each saddle downhill to both its ends by relaxations in short steps, and gave the vibrations, by differences of its forces. Its basis is def2-SVP on H to F, and def2-TZVP on heavier atoms without the main groups' f functions, with diffuse functions on N, chalcogens and halogens. Every structure, vibration and energy here is from DFT or beyond. ", "energies": "Final energies are single points by PySCF, in the def2-TZVPD basis with density fitting, in SMD's continuum of water at 25 °C, with SMD18's radii for Br and I and at least 2 Å for each metal. Elements past Kr have def2's scalar-relativistic core potentials, and there is no other relativity, no spin–orbit coupling and no counterpoise correction. The second continuum is C-PCM, with 1.2 times the van der Waals radii (1.32 Å for H, and at least 2.4 Å for metals) and no surface tensions. The values in a vacuum are on the same structures. There most ions with two or more negative charges don't bind their last electrons, which only the basis holds in. CCSD(T) is a composite estimate of its basis limit in a vacuum, with ωB97M-V's solvation energy added: Hartree–Fock in quadruple zeta, MP2's correlation extrapolated from triple and quadruple zeta (both by PySCF), and Psi4's DLPNO-CCSD(T) less its local MP2 in triple zeta, with its normal cut-offs, but for a tight one on pairs and looser ones on triples. The bases are jun-cc-pV(n+d)Z for H, B to F and Al to Cl, cc-pwCVnZ for the d block, and aug-cc-pwCVnZ less its highest diffuse shell for the heavier p block, with core potentials from Cu on. The d block's outer cores and the heavier p block's d shells are correlated, and other cores are frozen. On 14 small reactions of ours, the local approximation was 0.014 eV (0.6% of their mean size) from canonical CCSD(T) on average, and at most 0.04 eV (3%), and bound every complex a little too weakly.", "charges_and_bond_orders": "Charges, Wiberg's bond orders (both in intrinsic atomic orbitals) and frontier levels are ωB97M-V's in SMD. Atoms are numbered by their lines in that point's own structure, and angles are in degrees.", "free_energies": "A free energy adds to each method's energy the zero-point and thermal terms of a rigid rotor and harmonic oscillator, with Grimme's free-rotor entropy for soft modes, at 1 mol/L. Each state is the lowest arrangement that was found for it, with no symmetry number or entropy of conformers, so values are for one bond. Changes of conformer and of hydrogen bonds, the moves of protons away from an intermediate's centre or within the reactants' and products' complexes, and a metal's uptake of water are all taken to be fast.", "barriers_and_rates": "The barrier is the largest rise in free energy along the path, from the separate reactants, their complex, or any intermediate that is reached before that rise's top. B3LYP-D4, with estimated thermal terms, judges which minima off the path are so reached. But where such a minimum seemed deep enough to raise the barrier, and its way in lay within about 30 kJ/mol of that top, ωB97M-V at 25 °C settles it for all methods. Every method's barrier is along the path that is lowest by ωB97M-V, which needn't be its own lowest. Rates are Eyring's, with no tunnelling or recrossing. The continuum is that of pure water at 25 °C at every temperature, which is a rough stand-in for a hot or concentrated bath, and its own entropy is counted in the energy. Bringing molecules together costs a gas's entropy here, so a barrier from the separate reactants probably grows too fast with temperature, by roughly 15 kJ/mol in 100 K, and these rates give no reliable activation energy."}, "known_errors": "These calculations missed their check against measurements, in every method. On 31 measured rates of molecules in water, ωB97M-V's barriers are 13 kJ/mol (17%) off on average, which is over a hundredfold in rate. It orders 49 of 53 clearly different pairs of molecules' rates rightly, but its differences are about as far off as the measured ones are large. Against 19 etch rates of Si, Ge and their compounds, each taken as one site's barrier, it's 27 kJ/mol (30%) off, and orders only 16 of 21 clear pairs rightly, so it doesn't predict selectivities. Its 22 activation energies are 30 kJ/mol (51%) too low on average. No molecule tested an oxidation, fluoride's attack on Si, or any bond of Si or Ge but Si–O, and nothing tested HfO₂, ZrO₂, a low-k film or any III–V compound but AlN. For metals, ωB97M-V's barriers are 15 kJ/mol (29%) too low on average for eight exchanges on dissolved Al and Ga. Against nine etch rates of metals' oxides they are 44 (54%) too low, and order only 8 of 14 clear pairs rightly. In our own tests, three new searches in place of the one, with an earlier and less thorough way of following them up, moved 102 barriers by 4 kJ/mol (6%) on average, 13 of them by over 10, and by at most 26. Converging and vibrating the structures again in a triple-zeta basis on every atom moved 21 smaller cases' barriers by 1.2 kJ/mol (1.4%) on average, and by at most 4. The forces leave out the grid's response. Adding it, on a finer grid, moved 34 structures' free energies by 0.3 kJ/mol on average (0.4% of a typical barrier), and by at most 3.", "separate_reactants": {"about": "The zero of every level is the cluster alone at 1 mol/L, and the etchant together with its waters at 1 mol/L, each in the continuum. Its metal has taken up no more water there, so the other levels include any that it then binds.", "cluster": {"centre": "Al2", "centre's_charge": 1.58, "centre's_neighbours": [{"atoms": "Al2–O5", "group": "O(Si), which leaves", "length_ang": 1.746, "bond_order": 0.56, "charge": -1.08, "hydrogen_bonds_accepted": 0}, {"atoms": "Al2–O1", "group": "OH", "length_ang": 1.735, "bond_order": 0.66, "charge": -0.99, "hydrogen_bonds_accepted": 0, "angle_from_the_leaving_atom": 117}, {"atoms": "Al2–O3", "group": "OH", "length_ang": 1.735, "bond_order": 0.66, "charge": -0.99, "hydrogen_bonds_accepted": 0, "angle_from_the_leaving_atom": 111}, {"atoms": "Al2–O4", "group": "OH₂", "length_ang": 1.889, "bond_order": 0.37, "charge": -0.72, "hydrogen_bonds_accepted": 0, "angle_from_the_leaving_atom": 98}], "highest_filled_eV": -10.998, "lowest_empty_eV": 0.437}, "etchant_with_its_waters": {"molecules": "C₂H₄O₂ + 3 H₂O", "highest_filled_eV": -10.681}}, "mechanism": "binding first: the metal takes a new group, beside its waters or in place of one, and the bond breaks afterwards", "lowest_path_found": [{"point": "the reactants' complex", "molecules": "AlSiH₇O₇ + C₂H₄O₂ + 3 H₂O", "free_energy_at_25_C_kJ_per_mol": {"ωB97M-V": -14.7, "PBE0-D3(BJ)": -24.8, "r²SCAN-D4": -26.7, "LC-ωPBE-D3(BJ)": -15.5, "ωB97M-V in C-PCM": -17.4}, "energy_without_thermal_terms_by_ωB97M-V_kJ_per_mol": -82.1, "centre": "Al6", "centre's_charge": 1.57, "centre's_neighbours": [{"atoms": "Al6–O5", "group": "O(Si), which leaves", "length_ang": 1.73, "bond_order": 0.6, "charge": -1.07, "hydrogen_bonds_accepted": 0}, {"atoms": "Al6–O7", "group": "OH", "length_ang": 1.754, "bond_order": 0.58, "charge": -0.9, "hydrogen_bonds_accepted": 1, "angle_from_the_leaving_atom": 110}, {"atoms": "Al6–O8", "group": "OH", "length_ang": 1.749, "bond_order": 0.61, "charge": -0.94, "hydrogen_bonds_accepted": 1, "angle_from_the_leaving_atom": 110}, {"atoms": "Al6–O9", "group": "OH₂", "length_ang": 1.843, "bond_order": 0.42, "charge": -0.76, "hydrogen_bonds_accepted": 0, "angle_from_the_leaving_atom": 107}]}, {"point": "saddle 1", "what": "Between the two ends of its descents, Al6–O10 forms.", "unstable_mode_per_cm": "54i", "that_mode_mostly_changes": ["Al6–O10"], "free_energy_at_25_C_kJ_per_mol": {"ωB97M-V": -5.8, "PBE0-D3(BJ)": -11.7, "r²SCAN-D4": -16.3, "LC-ωPBE-D3(BJ)": -5.0, "ωB97M-V in C-PCM": -12.9}, "energy_without_thermal_terms_by_ωB97M-V_kJ_per_mol": -77.6, "centre": "Al6", "centre's_charge": 1.52, "centre's_neighbours": [{"atoms": "Al6–O5", "group": "O(Si), which leaves", "length_ang": 1.738, "bond_order": 0.58, "charge": -1.07, "hydrogen_bonds_accepted": 0}, {"atoms": "Al6–O7", "group": "OH", "length_ang": 1.758, "bond_order": 0.59, "charge": -0.94, "hydrogen_bonds_accepted": 1, "angle_from_the_leaving_atom": 117}, {"atoms": "Al6–O8", "group": "OH", "length_ang": 1.763, "bond_order": 0.58, "charge": -0.91, "hydrogen_bonds_accepted": 1, "angle_from_the_leaving_atom": 111}, {"atoms": "Al6–O9", "group": "OH₂", "length_ang": 1.856, "bond_order": 0.42, "charge": -0.75, "hydrogen_bonds_accepted": 0, "angle_from_the_leaving_atom": 104}, {"atoms": "Al6–O10", "group": "O(C)", "length_ang": 2.764, "bond_order": 0.12, "charge": -0.58, "hydrogen_bonds_accepted": 0, "angle_from_the_leaving_atom": 80}]}, {"point": "intermediate 1", "what": "an intermediate with the bond whole, and a new group other than water on the metal", "molecules": "AlSiC₂H₁₁O₉ + 3 H₂O", "free_energy_at_25_C_kJ_per_mol": {"ωB97M-V": -21.4, "PBE0-D3(BJ)": -22.1, "r²SCAN-D4": -29.1, "LC-ωPBE-D3(BJ)": -17.4, "ωB97M-V in C-PCM": -29.3}, "energy_without_thermal_terms_by_ωB97M-V_kJ_per_mol": -104.9, "centre": "Al6", "centre's_charge": 1.49, "centre's_neighbours": [{"atoms": "Al6–O5", "group": "O(Si), which leaves", "length_ang": 1.757, "bond_order": 0.56, "charge": -1.07, "hydrogen_bonds_accepted": 0}, {"atoms": "Al6–O7", "group": "OH₂", "length_ang": 1.987, "bond_order": 0.33, "charge": -0.71, "hydrogen_bonds_accepted": 0, "angle_from_the_leaving_atom": 90}, {"atoms": "Al6–O8", "group": "OH₂", "length_ang": 1.955, "bond_order": 0.35, "charge": -0.74, "hydrogen_bonds_accepted": 0, "angle_from_the_leaving_atom": 95}, {"atoms": "Al6–O9", "group": "OH", "length_ang": 1.781, "bond_order": 0.57, "charge": -0.94, "hydrogen_bonds_accepted": 1, "angle_from_the_leaving_atom": 120}, {"atoms": "Al6–O10", "group": "O(C)", "length_ang": 1.823, "bond_order": 0.48, "charge": -0.68, "hydrogen_bonds_accepted": 0, "angle_from_the_leaving_atom": 117}]}, {"point": "saddle 2", "what": "Between the two ends of its descents, H24 moves from O10 to O5.", "unstable_mode_per_cm": "658i", "that_mode_mostly_changes": ["O5–H24", "O10–H24"], "free_energy_at_25_C_kJ_per_mol": {"ωB97M-V": -6.8, "PBE0-D3(BJ)": -6.0, "r²SCAN-D4": -21.7, "LC-ωPBE-D3(BJ)": -7.3, "ωB97M-V in C-PCM": -13.2}, "energy_without_thermal_terms_by_ωB97M-V_kJ_per_mol": -71.4, "note": "By ωB97M-V, with the thermal terms, it lies under a neighbouring minimum, and so is no barrier from that side.", "centre": "Al6", "centre's_charge": 1.43, "centre's_neighbours": [{"atoms": "Al6–O5", "group": "O(Si), which leaves", "length_ang": 1.915, "bond_order": 0.37, "charge": -0.96, "hydrogen_bonds_accepted": 1}, {"atoms": "Al6–O7", "group": "OH₂", "length_ang": 2.011, "bond_order": 0.32, "charge": -0.71, "hydrogen_bonds_accepted": 0, "angle_from_the_leaving_atom": 87}, {"atoms": "Al6–O8", "group": "OH", "length_ang": 1.827, "bond_order": 0.52, "charge": -0.94, "hydrogen_bonds_accepted": 1, "angle_from_the_leaving_atom": 95}, {"atoms": "Al6–O9", "group": "OH₂", "length_ang": 2.018, "bond_order": 0.31, "charge": -0.69, "hydrogen_bonds_accepted": 0, "angle_from_the_leaving_atom": 169}, {"atoms": "Al6–O13", "group": "O(C)", "length_ang": 1.954, "bond_order": 0.38, "charge": -0.61, "hydrogen_bonds_accepted": 0, "angle_from_the_leaving_atom": 89}, {"atoms": "Al6–O15", "group": "OH", "length_ang": 1.831, "bond_order": 0.5, "charge": -0.94, "hydrogen_bonds_accepted": 1, "angle_from_the_leaving_atom": 97}], "other_changing_bonds": [{"atoms": "O5–H24", "length_ang": 1.206, "bond_order": 0.4}, {"atoms": "O10–H24", "length_ang": 1.202, "bond_order": 0.42}], "other_imaginary_modes_counted_as_real_per_cm": ["6i"]}, {"point": "intermediate 2", "what": "an intermediate with the bond whole, and a new group other than water on the metal", "molecules": "AlSiC₂H₁₁O₉ + 3 H₂O", "free_energy_at_25_C_kJ_per_mol": {"ωB97M-V": -1.0, "PBE0-D3(BJ)": -5.8, "r²SCAN-D4": -13.9, "LC-ωPBE-D3(BJ)": -1.5, "ωB97M-V in C-PCM": -7.4}, "energy_without_thermal_terms_by_ωB97M-V_kJ_per_mol": -74.2, "centre": "Al6", "centre's_charge": 1.5, "centre's_neighbours": [{"atoms": "Al6–O5", "group": "OH(Si), which leaves", "length_ang": 1.967, "bond_order": 0.33, "charge": -0.88, "hydrogen_bonds_accepted": 0}, {"atoms": "Al6–O7", "group": "OH", "length_ang": 1.768, "bond_order": 0.6, "charge": -0.93, "hydrogen_bonds_accepted": 1, "angle_from_the_leaving_atom": 89}, {"atoms": "Al6–O8", "group": "OH", "length_ang": 1.786, "bond_order": 0.54, "charge": -0.9, "hydrogen_bonds_accepted": 2, "angle_from_the_leaving_atom": 91}, {"atoms": "Al6–O9", "group": "OH₂", "length_ang": 1.96, "bond_order": 0.35, "charge": -0.72, "hydrogen_bonds_accepted": 0, "angle_from_the_leaving_atom": 172}, {"atoms": "Al6–O13", "group": "O(C)", "length_ang": 1.833, "bond_order": 0.46, "charge": -0.67, "hydrogen_bonds_accepted": 0, "angle_from_the_leaving_atom": 88}]}, {"point": "saddle 3", "what": "Between the two ends of its descents, Al6–O5 breaks.", "unstable_mode_per_cm": "62i", "that_mode_mostly_changes": ["O5–Al6"], "free_energy_at_25_C_kJ_per_mol": {"ωB97M-V": 17.7, "PBE0-D3(BJ)": 11.4, "r²SCAN-D4": 7.6, "LC-ωPBE-D3(BJ)": 19.2, "ωB97M-V in C-PCM": 10.8}, "energy_without_thermal_terms_by_ωB97M-V_kJ_per_mol": -55.8, "centre": "Al6", "centre's_charge": 1.55, "centre's_neighbours": [{"atoms": "Al6–O5", "group": "OH(Si), which leaves", "length_ang": 2.935, "bond_order": 0.08, "charge": -0.9, "hydrogen_bonds_accepted": 0}, {"atoms": "Al6–O7", "group": "OH", "length_ang": 1.746, "bond_order": 0.61, "charge": -0.93, "hydrogen_bonds_accepted": 1, "angle_from_the_leaving_atom": 79}, {"atoms": "Al6–O8", "group": "OH", "length_ang": 1.741, "bond_order": 0.62, "charge": -0.94, "hydrogen_bonds_accepted": 1, "angle_from_the_leaving_atom": 72}, {"atoms": "Al6–O9", "group": "OH₂", "length_ang": 1.822, "bond_order": 0.44, "charge": -0.75, "hydrogen_bonds_accepted": 0, "angle_from_the_leaving_atom": 80}, {"atoms": "Al6–O13", "group": "O(C)", "length_ang": 1.807, "bond_order": 0.49, "charge": -0.68, "hydrogen_bonds_accepted": 0, "angle_from_the_leaving_atom": 172}]}, {"point": "the products' complex", "molecules": "AlC₂H₉O₆ + SiH₄O₄ + 2 H₂O", "free_energy_at_25_C_kJ_per_mol": {"ωB97M-V": -6.0, "PBE0-D3(BJ)": -10.2, "r²SCAN-D4": -17.4, "LC-ωPBE-D3(BJ)": -5.0, "ωB97M-V in C-PCM": -11.1}, "energy_without_thermal_terms_by_ωB97M-V_kJ_per_mol": -82.7, "centre": "Al6", "centre's_charge": 1.5, "centre's_neighbours": [{"atoms": "Al6–O5", "group": "OH(Si), which leaves", "length_ang": 3.691, "bond_order": 0, "charge": -0.93, "hydrogen_bonds_accepted": 1}, {"atoms": "Al6–O7", "group": "OH", "length_ang": 1.784, "bond_order": 0.56, "charge": -0.93, "hydrogen_bonds_accepted": 1}, {"atoms": "Al6–O8", "group": "OH", "length_ang": 1.785, "bond_order": 0.56, "charge": -0.92, "hydrogen_bonds_accepted": 1}, {"atoms": "Al6–O9", "group": "OH₂", "length_ang": 1.955, "bond_order": 0.34, "charge": -0.72, "hydrogen_bonds_accepted": 0}, {"atoms": "Al6–O13", "group": "O(C)", "length_ang": 1.829, "bond_order": 0.47, "charge": -0.68, "hydrogen_bonds_accepted": 0}, {"atoms": "Al6–O14", "group": "OH₂", "length_ang": 1.948, "bond_order": 0.36, "charge": -0.74, "hydrogen_bonds_accepted": 0}]}], "barrier": {"at_25_C_kJ_per_mol": {"ωB97M-V": 43.2, "PBE0-D3(BJ)": 36.2, "r²SCAN-D4": 38.7, "LC-ωPBE-D3(BJ)": 41.5, "ωB97M-V in C-PCM": 45.6}, "range_over_the_methods_kJ_per_mol": 9.4, "that_range_as_percent_of_ωB97M-V's_barrier": 22, "by_ωB97M-V_it_runs": "from intermediate 4, a side well that is reached more easily than that top, to saddle 3", "its_parts_by_ωB97M-V_kJ_per_mol": {"energy_in_a_vacuum": 47.6, "the_continuum": -1.2, "zero_point_energy": -4.7, "thermal_enthalpy": -2.7, "minus_T_times_entropy": 4.2}, "the_same_rise_by_the_structures'_B3LYP-D4_kJ_per_mol": 24.1}, "rates": [{"celsius": 25, "barrier_by_ωB97M-V_kJ_per_mol": 43.2, "log10_of_the_rate_per_second_with_1_mol_per_L_of_etchant": {"ωB97M-V": 5.2, "PBE0-D3(BJ)": 6.5, "r²SCAN-D4": 6.0, "LC-ωPBE-D3(BJ)": 5.5, "ωB97M-V in C-PCM": 4.8}}, {"celsius": 80, "barrier_by_ωB97M-V_kJ_per_mol": 44.3, "log10_of_the_rate_per_second_with_1_mol_per_L_of_etchant": {"ωB97M-V": 6.3, "PBE0-D3(BJ)": 7.3, "r²SCAN-D4": 7.0, "LC-ωPBE-D3(BJ)": 6.6, "ωB97M-V in C-PCM": 6.0}}], "another_path": {"mechanism": "binding first: the metal takes a new group, beside its waters or in place of one, and the bond breaks afterwards", "points": ["the reactants' complex", "saddle 1", "intermediate 1", "saddle 2", "intermediate 2", {"point": "saddle 4", "what": "Between the two ends of its descents, Al6–O13 forms.", "unstable_mode_per_cm": "112i", "that_mode_mostly_changes": ["Al6–O13"], "free_energy_at_25_C_kJ_per_mol": {"ωB97M-V": 16.3, "PBE0-D3(BJ)": 20.6, "r²SCAN-D4": 9.4, "LC-ωPBE-D3(BJ)": 19.9, "ωB97M-V in C-PCM": 10.3}, "energy_without_thermal_terms_by_ωB97M-V_kJ_per_mol": -60.2, "centre": "Al6", "centre's_charge": 1.46, "centre's_neighbours": [{"atoms": "Al6–O5", "group": "OH(Si), which leaves", "length_ang": 1.98, "bond_order": 0.34, "charge": -0.86, "hydrogen_bonds_accepted": 0}, {"atoms": "Al6–O7", "group": "OH", "length_ang": 1.79, "bond_order": 0.53, "charge": -0.92, "hydrogen_bonds_accepted": 2, "angle_from_the_leaving_atom": 90}, {"atoms": "Al6–O8", "group": "OH", "length_ang": 1.777, "bond_order": 0.56, "charge": -0.93, "hydrogen_bonds_accepted": 1, "angle_from_the_leaving_atom": 93}, {"atoms": "Al6–O9", "group": "OH₂", "length_ang": 1.994, "bond_order": 0.33, "charge": -0.68, "hydrogen_bonds_accepted": 0, "angle_from_the_leaving_atom": 172}, {"atoms": "Al6–O10", "group": "O(C)", "length_ang": 1.878, "bond_order": 0.41, "charge": -0.68, "hydrogen_bonds_accepted": 0, "angle_from_the_leaving_atom": 88}, {"atoms": "Al6–O13", "group": "O(C)", "length_ang": 2.499, "bond_order": 0.16, "charge": -0.62, "hydrogen_bonds_accepted": 0, "angle_from_the_leaving_atom": 84}], "other_imaginary_modes_counted_as_real_per_cm": ["55i"]}, {"point": "intermediate 3", "what": "an intermediate with the bond whole, and a new group other than water on the metal", "molecules": "AlSiC₂H₁₁O₉ + 3 H₂O", "free_energy_at_25_C_kJ_per_mol": {"ωB97M-V": 0.4, "PBE0-D3(BJ)": 2.5, "r²SCAN-D4": -9.7, "LC-ωPBE-D3(BJ)": 1.3, "ωB97M-V in C-PCM": -3.6}, "energy_without_thermal_terms_by_ωB97M-V_kJ_per_mol": -72.0, "centre": "Al6", "centre's_charge": 1.45, "centre's_neighbours": [{"atoms": "Al6–O5", "group": "OH(Si), which leaves", "length_ang": 1.966, "bond_order": 0.34, "charge": -0.87, "hydrogen_bonds_accepted": 0}, {"atoms": "Al6–O7", "group": "OH", "length_ang": 1.803, "bond_order": 0.52, "charge": -0.94, "hydrogen_bonds_accepted": 1, "angle_from_the_leaving_atom": 95}, {"atoms": "Al6–O8", "group": "OH", "length_ang": 1.813, "bond_order": 0.51, "charge": -0.89, "hydrogen_bonds_accepted": 2, "angle_from_the_leaving_atom": 91}, {"atoms": "Al6–O9", "group": "OH₂", "length_ang": 2.008, "bond_order": 0.32, "charge": -0.68, "hydrogen_bonds_accepted": 0, "angle_from_the_leaving_atom": 172}, {"atoms": "Al6–O10", "group": "O(C)", "length_ang": 2.044, "bond_order": 0.3, "charge": -0.63, "hydrogen_bonds_accepted": 0, "angle_from_the_leaving_atom": 87}, {"atoms": "Al6–O13", "group": "O(C)", "length_ang": 1.988, "bond_order": 0.34, "charge": -0.65, "hydrogen_bonds_accepted": 0, "angle_from_the_leaving_atom": 88}]}, {"point": "saddle 5", "what": "Between the two ends of its descents, Al6–O5 breaks.", "unstable_mode_per_cm": "60i", "that_mode_mostly_changes": ["O5–Al6"], "free_energy_at_25_C_kJ_per_mol": {"ωB97M-V": 19.4, "PBE0-D3(BJ)": 25.8, "r²SCAN-D4": 16.7, "LC-ωPBE-D3(BJ)": 23.6, "ωB97M-V in C-PCM": 24.1}, "energy_without_thermal_terms_by_ωB97M-V_kJ_per_mol": -51.3, "centre": "Al6", "centre's_charge": 1.46, "centre's_neighbours": [{"atoms": "Al6–O5", "group": "OH(Si), which leaves", "length_ang": 2.565, "bond_order": 0.15, "charge": -0.88, "hydrogen_bonds_accepted": 0}, {"atoms": "Al6–O7", "group": "OH", "length_ang": 1.789, "bond_order": 0.55, "charge": -0.93, "hydrogen_bonds_accepted": 1, "angle_from_the_leaving_atom": 82}, {"atoms": "Al6–O8", "group": "OH₂", "length_ang": 1.877, "bond_order": 0.39, "charge": -0.74, "hydrogen_bonds_accepted": 0, "angle_from_the_leaving_atom": 79}, {"atoms": "Al6–O9", "group": "OH", "length_ang": 1.776, "bond_order": 0.61, "charge": -1.0, "hydrogen_bonds_accepted": 0, "angle_from_the_leaving_atom": 171}, {"atoms": "Al6–O10", "group": "O(C)", "length_ang": 2.04, "bond_order": 0.3, "charge": -0.63, "hydrogen_bonds_accepted": 0, "angle_from_the_leaving_atom": 77}, {"atoms": "Al6–O13", "group": "O(C)", "length_ang": 1.962, "bond_order": 0.34, "charge": -0.65, "hydrogen_bonds_accepted": 0, "angle_from_the_leaving_atom": 77}]}, "the products' complex"], "barrier_at_25_C_kJ_per_mol": {"ωB97M-V": 44.9, "PBE0-D3(BJ)": 50.6, "r²SCAN-D4": 47.7, "LC-ωPBE-D3(BJ)": 45.9, "ωB97M-V in C-PCM": 58.8}}, "other_minima": [{"point": "intermediate 4", "what": "an intermediate with the bond whole, and a new group other than water on the metal", "molecules": "AlSiC₂H₁₁O₉ + 3 H₂O", "free_energy_at_25_C_kJ_per_mol": {"ωB97M-V": -25.5, "PBE0-D3(BJ)": -20.2, "r²SCAN-D4": -31.1, "LC-ωPBE-D3(BJ)": -22.3, "ωB97M-V in C-PCM": -34.7}, "energy_without_thermal_terms_by_ωB97M-V_kJ_per_mol": -102.2, "centre": "Al6", "centre's_charge": 1.43, "centre's_neighbours": [{"atoms": "Al6–O5", "group": "O(Si), which leaves", "length_ang": 1.801, "bond_order": 0.51, "charge": -1.08, "hydrogen_bonds_accepted": 0}, {"atoms": "Al6–O7", "group": "OH₂", "length_ang": 1.959, "bond_order": 0.36, "charge": -0.73, "hydrogen_bonds_accepted": 0, "angle_from_the_leaving_atom": 94}, {"atoms": "Al6–O8", "group": "OH₂", "length_ang": 1.965, "bond_order": 0.35, "charge": -0.71, "hydrogen_bonds_accepted": 0, "angle_from_the_leaving_atom": 91}, {"atoms": "Al6–O9", "group": "OH", "length_ang": 1.831, "bond_order": 0.49, "charge": -0.91, "hydrogen_bonds_accepted": 2, "angle_from_the_leaving_atom": 102}, {"atoms": "Al6–O10", "group": "O(C)", "length_ang": 2.029, "bond_order": 0.31, "charge": -0.64, "hydrogen_bonds_accepted": 0, "angle_from_the_leaving_atom": 95}, {"atoms": "Al6–O13", "group": "O(C)", "length_ang": 2.003, "bond_order": 0.33, "charge": -0.65, "hydrogen_bonds_accepted": 0, "angle_from_the_leaving_atom": 160}]}], "ways_into_side_wells": [{"from": "intermediate 1", "to": "intermediate 4", "point": "saddle 6", "what": "Between the two ends of its descents, Al6–O10 forms.", "unstable_mode_per_cm": "45i", "that_mode_mostly_changes": ["Al6–O10"], "free_energy_at_25_C_kJ_per_mol": {"ωB97M-V": 2.4, "PBE0-D3(BJ)": 4.5, "r²SCAN-D4": -1.5, "LC-ωPBE-D3(BJ)": 4.9, "ωB97M-V in C-PCM": -4.3}, "energy_without_thermal_terms_by_ωB97M-V_kJ_per_mol": -74.7, "centre": "Al6", "centre's_charge": 1.48, "centre's_neighbours": [{"atoms": "Al6–O5", "group": "O(Si), which leaves", "length_ang": 1.776, "bond_order": 0.53, "charge": -1.07, "hydrogen_bonds_accepted": 0}, {"atoms": "Al6–O7", "group": "OH₂", "length_ang": 1.965, "bond_order": 0.36, "charge": -0.73, "hydrogen_bonds_accepted": 0, "angle_from_the_leaving_atom": 92}, {"atoms": "Al6–O8", "group": "OH₂", "length_ang": 1.965, "bond_order": 0.35, "charge": -0.72, "hydrogen_bonds_accepted": 0, "angle_from_the_leaving_atom": 90}, {"atoms": "Al6–O9", "group": "OH", "length_ang": 1.793, "bond_order": 0.54, "charge": -0.92, "hydrogen_bonds_accepted": 2, "angle_from_the_leaving_atom": 110}, {"atoms": "Al6–O10", "group": "O(C)", "length_ang": 3.592, "bond_order": 0, "charge": -0.65, "hydrogen_bonds_accepted": 0, "angle_from_the_leaving_atom": 108}, {"atoms": "Al6–O13", "group": "O(C)", "length_ang": 1.789, "bond_order": 0.52, "charge": -0.7, "hydrogen_bonds_accepted": 0, "angle_from_the_leaving_atom": 128}]}], "net_reaction": {"about": "That bond's reaction with the neutral reagent, between separate molecules in the continuum with no explicit water, each at 1 mol/L but for water, which is pure. Against eight measured equilibria, ωB97M-V's net reactions are 28 kJ/mol (109%) too favourable for the four in which HF replaces a borate's OH, and 6 (47%) off on average for the rest.", "smiles": "CC(=O)O + [OH][Al]([OH])(<-[OH2])[O][Si](O)(O)O >> CC(=O)[O][Al]([OH])([OH])<-[OH2] + O[Si](O)(O)O", "free_energy_at_25_C_kJ_per_mol": {"ωB97M-V": 7.2, "PBE0-D3(BJ)": 5.2, "r²SCAN-D4": 4.8, "LC-ωPBE-D3(BJ)": 7.3, "CCSD(T)": 9.9, "ωB97M-V in C-PCM": 8.4}, "energy_without_thermal_terms_by_ωB97M-V_kJ_per_mol": 11.3}, "other_saddles_or_held_points": {"about": "These are the structures' own B3LYP-D4 energies, with no thermal terms, above the reactants' complex. None is on the paths above.", "list": [{"between": ["intermediate 4", "intermediate 3"], "is_a_saddle": true, "energy_kJ_per_mol": 51.8, "changing_bonds_ang": ["O–H 1.27", "O–H 1.57", "O–H 1.15", "O–H 1.04", "O–H 1.02", "O–H 1.51"]}, {"between": ["the products' complex", "intermediate 1"], "is_a_saddle": true, "energy_kJ_per_mol": 57.1, "changing_bonds_ang": ["O–Al 2.60"]}]}, "starts_in_the_search": 9579, "series": ["M(OH)₂(H₂O)–OSi(OH)₃, in which what changes is the element M", "Al(OH)₂(H₂O)–OSi(OH)₃ with each etchant"], "structures_ang": {"the separate cluster": ["O 0.134 1.216 2.750", "Al 0.740 0.417 1.334", "O 2.472 0.324 1.316", "O 0.028 -1.332 1.302", "O 0.112 0.955 -0.204", "Si -0.574 0.390 -1.535", "O 0.335 0.539 -2.889", "O -0.872 -1.205 -1.175", "O -1.940 1.174 -1.977", "H -0.822 1.285 2.871", "H 2.945 0.291 2.158", "H -0.344 -1.583 0.410", "H 0.518 -2.089 1.665", "H 1.223 0.153 -2.888", "H -1.303 -1.795 -1.811", "H -2.653 1.261 -1.327"], "the reactants' complex": ["O -2.602 -1.160 1.293", "Si -1.922 0.286 0.936", "O -2.241 0.666 -0.633", "O -2.752 1.312 1.924", "O -0.340 0.328 1.215", "Al 1.208 -0.390 0.928", "O 2.239 0.756 0.091", "O 1.828 -1.079 2.410", "O 0.960 -1.783 -0.253", "O -0.141 1.722 -2.108", "C 0.394 2.799 -1.809", "C -0.143 4.116 -2.284", "O 1.441 2.880 -1.030", "O 0.301 -3.186 3.183", "O -0.922 -3.277 0.805", "O 0.668 -0.849 -2.641", "H -2.078 -1.969 1.081", "H -1.512 1.045 -1.166", "H -2.672 2.261 1.750", "H 3.145 0.516 -0.148", "H 2.765 -1.316 2.450", "H 0.253 -2.445 0.015", "H 0.807 -1.500 -1.219", "H -0.077 -1.209 -3.146", "H 0.664 4.850 -2.416", "H -0.712 3.986 -3.213", "H -0.826 4.498 -1.506", "H 0.913 -2.435 2.956", "H 0.880 -3.929 3.411", "H -1.189 -4.159 0.503", "H -0.502 -3.392 1.704", "H 1.739 1.969 -0.629", "H 0.425 0.088 -2.453"], "saddle 1": ["O -1.725 -2.393 -2.038", "Si -0.388 -2.055 -1.139", "O -0.594 -2.968 0.198", "O 0.961 -2.526 -1.987", "O -0.197 -0.499 -0.842", "Al 0.520 0.734 0.152", "O 0.097 0.712 1.858", "O 0.618 2.262 -0.722", "O 2.299 0.226 0.302", "O -2.122 1.547 0.200", "C -2.490 2.606 -0.309", "C -3.912 3.086 -0.298", "O -1.646 3.416 -0.921", "O 0.239 -1.866 2.535", "O 2.912 -1.487 2.186", "O 3.198 -0.952 -1.854", "H -1.743 -2.082 -2.955", "H -0.294 -2.604 1.071", "H 1.048 -3.457 -2.241", "H -0.773 1.091 2.049", "H 1.361 2.847 -0.519", "H 2.563 -0.390 1.059", "H 2.704 -0.167 -0.536", "H 3.230 -0.374 -2.632", "H -3.961 4.081 0.170", "H -4.266 3.194 -1.335", "H -4.553 2.382 0.245", "H 0.090 -0.887 2.391", "H -0.219 -2.102 3.355", "H 1.997 -1.740 2.462", "H 3.321 -1.096 2.973", "H -0.699 3.011 -0.872", "H 2.427 -1.550 -2.003"], "intermediate 1": ["O -0.672 -3.255 0.664", "Si -0.188 -2.302 -0.586", "O 1.454 -2.429 -0.796", "O -0.884 -2.883 -1.954", "O -0.612 -0.777 -0.387", "Al -0.126 0.823 0.153", "O -0.874 0.429 1.951", "O 0.549 1.384 -1.594", "O 1.475 1.075 0.893", "O -1.379 2.144 0.078", "C -1.990 2.772 -0.884", "C -3.035 3.759 -0.434", "O -1.743 2.585 -2.086", "O 0.209 -1.835 2.873", "O 2.475 -1.316 1.496", "O 2.065 -0.499 -2.717", "H -0.450 -2.904 1.556", "H 1.982 -2.123 -0.017", "H -0.744 -3.814 -2.181", "H -0.503 -0.388 2.391", "H 1.799 -0.835 -3.586", "H 2.203 -0.369 1.305", "H 2.118 1.497 0.307", "H 1.065 0.706 -2.117", "H -3.793 3.236 0.169", "H -2.563 4.512 0.217", "H -3.511 4.251 -1.291", "H -0.823 1.143 2.606", "H 1.149 -1.726 2.581", "H 3.395 -1.289 1.796", "H 0.230 -2.063 3.815", "H -0.205 1.741 -2.126", "H 1.929 -1.252 -2.095"], "saddle 2": ["O -1.227 -0.578 3.185", "Si -1.585 0.250 1.825", "O -3.127 -0.144 1.388", "O -1.550 1.870 1.984", "O -0.532 -0.143 0.637", "Al 0.870 0.826 -0.236", "O -0.507 1.416 -1.578", "O 2.192 0.242 0.881", "O 2.192 1.690 -1.492", "O -0.286 -2.191 -0.576", "C 0.595 -1.847 -1.434", "C 1.018 -2.834 -2.478", "O 1.110 -0.691 -1.444", "O 1.451 -0.754 3.216", "O 0.588 2.418 0.623", "O -2.922 0.272 -1.427", "H -0.242 -0.682 3.317", "H -3.457 -1.031 1.602", "H -1.414 0.998 -1.513", "H -0.652 2.374 -1.577", "H 2.828 -0.370 0.488", "H 2.199 1.389 -2.416", "H 2.158 2.660 -1.522", "H -0.497 -1.230 0.114", "H 0.634 -2.491 -3.452", "H 0.627 -3.835 -2.264", "H 2.116 -2.853 -2.545", "H 1.748 -0.366 2.331", "H 1.894 -0.220 3.892", "H 1.305 2.658 1.225", "H -0.739 2.250 1.504", "H -3.157 0.104 -0.489", "H -3.629 0.842 -1.767"], "intermediate 2": ["O -3.890 -0.575 1.805", "Si -2.541 0.339 1.933", "O -2.918 1.883 1.604", "O -1.907 0.100 3.409", "O -1.433 -0.089 0.762", "Al -0.265 0.920 -0.458", "O -1.497 2.184 -0.560", "O 1.025 0.970 0.777", "O 0.837 1.747 -1.851", "O -0.954 -2.281 -0.338", "C -0.425 -1.820 -1.373", "C -0.005 -2.716 -2.501", "O -0.198 -0.558 -1.539", "O 0.676 0.723 3.417", "O 2.660 -1.134 0.040", "O 2.969 0.287 -2.279", "H -3.922 -1.431 2.259", "H -2.474 2.202 0.761", "H -0.942 0.346 3.509", "H -1.309 2.988 -1.062", "H 1.719 1.623 0.610", "H 1.100 2.672 -1.725", "H 1.676 1.227 -2.074", "H -1.325 -1.077 0.479", "H -0.310 -3.753 -2.322", "H 1.091 -2.660 -2.603", "H -0.439 -2.346 -3.443", "H 0.833 0.845 2.437", "H 0.861 1.587 3.814", "H 3.439 -1.159 0.616", "H 2.072 -0.439 0.427", "H 2.937 -0.307 -1.485", "H 2.858 -0.299 -3.044"], "saddle 3": ["O -3.507 0.496 -1.057", "Si -2.932 1.527 0.074", "O -3.847 2.874 -0.143", "O -3.116 1.018 1.611", "O -1.322 1.755 -0.119", "Al 0.474 -0.125 1.244", "O -0.789 0.057 2.436", "O 1.377 1.309 0.848", "O -0.050 -1.154 -0.166", "O 1.788 -2.902 0.351", "C 2.190 -2.394 1.413", "C 3.263 -3.036 2.245", "O 1.715 -1.274 1.880", "O -0.121 1.728 -2.563", "O -1.355 -0.625 -2.336", "O 2.379 1.253 -1.677", "H -2.838 -0.023 -1.560", "H -3.806 3.559 0.541", "H -2.285 0.619 2.002", "H -0.913 -0.673 3.059", "H 0.831 2.099 0.724", "H 0.563 -1.946 -0.237", "H -0.544 -0.964 -1.029", "H -0.931 1.841 -1.024", "H 2.878 -3.210 3.262", "H 4.113 -2.342 2.333", "H 3.595 -3.982 1.801", "H 0.842 1.594 -2.351", "H -0.171 2.428 -3.230", "H -1.331 -1.275 -3.056", "H -0.906 0.197 -2.662", "H 2.093 1.218 -0.725", "H 2.661 0.351 -1.890"], "the products' complex": ["O -3.729 1.954 -2.465", "Si -2.448 1.536 -1.539", "O -2.008 2.888 -0.699", "O -2.885 0.418 -0.449", "O -1.234 1.023 -2.507", "Al 0.721 -0.457 0.252", "O -0.916 -0.601 0.947", "O 0.960 0.524 -1.220", "O 0.412 -1.984 -0.930", "O 2.505 -0.582 3.013", "C 2.645 -1.479 2.164", "C 3.571 -2.644 2.393", "O 2.019 -1.490 1.024", "O 1.247 1.039 1.383", "O -1.224 -1.700 -2.975", "O -0.665 2.839 1.737", "H -4.090 1.310 -3.092", "H -1.680 3.656 -1.192", "H -2.147 -0.019 0.085", "H -1.039 -0.120 1.777", "H 1.361 1.388 -1.054", "H 0.205 -2.828 -0.499", "H -0.210 -1.896 -1.718", "H -0.342 0.852 -2.046", "H 4.322 -2.672 1.587", "H 2.996 -3.581 2.335", "H 4.070 -2.570 3.367", "H 0.542 1.721 1.590", "H 1.650 0.685 2.218", "H -0.809 -1.928 -3.821", "H -1.316 -0.719 -2.984", "H -1.305 2.591 2.421", "H -1.179 2.848 0.897"], "saddle 4": ["O 1.947 0.585 -2.838", "Si 1.827 -0.180 -1.407", "O 1.533 -1.767 -1.611", "O 3.216 0.166 -0.635", "O 0.555 0.391 -0.480", "Al -0.818 -0.652 0.492", "O 0.369 -1.960 0.781", "O -0.808 0.445 1.890", "O -2.371 -1.627 1.279", "O -1.571 -1.080 -1.174", "C -2.305 -0.060 -1.494", "C -2.965 -0.065 -2.840", "O -2.409 0.879 -0.679", "O 1.435 1.478 2.763", "O 2.697 -0.828 1.830", "O 0.982 2.779 0.424", "H 1.249 0.464 -3.500", "H 1.120 -2.158 -0.796", "H 3.205 -0.156 0.309", "H 0.045 -2.765 1.207", "H 1.881 -1.318 1.563", "H 0.679 1.346 -0.141", "H -2.812 -1.252 2.058", "H 1.280 2.527 1.332", "H -3.666 0.772 -2.941", "H -3.484 -1.021 -3.000", "H -2.182 0.017 -3.612", "H 0.536 1.087 2.534", "H 1.375 1.792 3.677", "H 2.350 -0.026 2.282", "H -3.059 -2.012 0.713", "H -1.580 1.011 2.019", "H 1.752 3.187 -0.002"], "intermediate 3": ["O 2.590 -0.661 -2.578", "Si 2.182 -0.950 -1.024", "O 1.867 -2.534 -0.896", "O 3.367 -0.373 -0.070", "O 0.759 -0.175 -0.606", "Al -0.783 -0.780 0.454", "O -0.138 -2.442 0.725", "O -0.219 0.192 1.876", "O -2.517 -1.274 1.336", "O -1.650 -1.324 -1.316", "C -2.122 -0.150 -1.421", "C -2.902 0.308 -2.606", "O -1.849 0.634 -0.449", "O 2.415 0.134 2.368", "O -0.009 2.837 1.502", "O 0.880 2.351 -0.978", "H 3.107 0.132 -2.786", "H 1.097 -2.692 -0.255", "H 3.096 -0.184 0.874", "H 0.168 -2.616 1.626", "H -0.094 1.860 1.693", "H 0.765 0.840 -0.775", "H -2.471 -1.966 2.017", "H 0.220 2.657 -1.620", "H -3.697 1.000 -2.296", "H -3.317 -0.544 -3.158", "H -2.213 0.860 -3.268", "H 2.590 -0.587 2.991", "H 1.424 0.128 2.228", "H 0.679 3.157 2.105", "H -3.066 -0.561 1.703", "H -0.717 0.053 2.693", "H 0.558 2.670 -0.090"], "saddle 5": ["O 2.237 -1.777 -1.225", "Si 2.156 -0.158 -1.099", "O 3.083 0.438 0.112", "O 2.772 0.600 -2.415", "O 0.561 0.167 -0.870", "Al -1.085 -1.330 0.406", "O 0.103 -2.596 -0.024", "O -0.111 -0.590 1.829", "O -2.416 -2.174 1.225", "O -1.972 -1.115 -1.419", "C -2.428 0.002 -1.025", "C -3.298 0.876 -1.862", "O -2.084 0.342 0.159", "O 2.472 -1.187 2.282", "O -0.115 2.013 2.133", "O -0.151 2.768 -0.532", "H 1.434 -2.219 -0.789", "H 2.986 -0.042 0.965", "H 2.354 0.434 -3.273", "H -0.286 -3.377 -0.441", "H 0.814 -0.899 2.019", "H 0.297 1.114 -0.767", "H -2.212 -3.066 1.537", "H -1.023 2.984 -0.901", "H -2.841 1.876 -1.930", "H -4.271 0.994 -1.361", "H -3.441 0.455 -2.864", "H 2.752 -2.098 2.099", "H 2.771 -1.003 3.187", "H -0.104 2.385 1.221", "H 0.704 2.327 2.546", "H -0.110 0.411 1.952", "H 0.452 3.446 -0.875"], "intermediate 4": ["O -3.070 -0.193 -1.903", "Si -1.691 -0.987 -1.436", "O -2.044 -2.578 -1.148", "O -0.566 -0.892 -2.631", "O -1.177 -0.332 -0.081", "Al 0.356 0.513 0.344", "O 1.344 -1.151 0.645", "O -0.548 2.255 0.261", "O 1.158 0.697 -1.292", "O 0.021 0.519 2.345", "C 1.103 1.166 2.514", "C 1.617 1.542 3.864", "O 1.741 1.451 1.446", "O -2.685 2.486 -1.274", "O -0.099 -3.403 0.677", "O 3.226 -0.956 -1.309", "H -3.453 -0.381 -2.773", "H -2.337 -3.147 -1.876", "H 0.178 -0.292 -2.345", "H 2.095 -1.285 0.014", "H -1.359 2.352 -0.327", "H 0.404 -4.166 0.353", "H 1.196 1.595 -1.647", "H 3.138 -1.595 -2.032", "H 0.823 1.486 4.618", "H 2.059 2.548 3.834", "H 2.417 0.832 4.132", "H 0.817 -2.000 0.659", "H 2.536 -0.258 -1.487", "H -0.817 -3.268 0.017", "H -2.938 1.569 -1.534", "H -0.005 3.049 0.141", "H -3.440 2.823 -0.768"], "saddle 6": ["O -3.063 -0.249 -2.167", "Si -1.755 -1.027 -1.519", "O -2.084 -2.642 -1.412", "O -0.447 -0.950 -2.508", "O -1.442 -0.332 -0.112", "Al -0.010 0.587 0.397", "O 0.983 -1.053 0.824", "O -1.018 2.260 0.181", "O 1.078 0.876 -0.998", "O 0.444 0.053 3.920", "C 0.997 0.784 3.097", "C 2.418 1.262 3.262", "O 0.387 1.218 2.023", "O -2.614 2.487 -1.909", "O -0.134 -3.456 0.449", "O 3.302 -0.512 -0.483", "H -3.412 -0.550 -3.020", "H -2.974 -2.916 -1.141", "H 0.233 -0.307 -2.194", "H 1.899 -1.075 0.450", "H -1.614 2.391 -0.618", "H 0.494 -4.088 0.068", "H 1.043 1.754 -1.401", "H 3.536 -1.104 -1.213", "H 2.839 0.948 4.224", "H 2.455 2.358 3.169", "H 3.022 0.846 2.439", "H 0.573 -1.950 0.670", "H 2.609 0.100 -0.849", "H -0.841 -3.356 -0.225", "H -2.908 1.560 -2.066", "H -0.572 3.102 0.362", "H -3.422 2.980 -1.699"]}, "run_times": ["search by a learned potential (OrbMol-v2) plus a model of solvation (33 atoms): 1,122 s on 32 vCPUs (AMD EPYC).", "convergence of saddles, with the descents to their ends, by B3LYP-D4 in C-PCM water, in PySCF, 11 runs (33 atoms): 559 to 2,755 s each on 16 vCPUs (AMD EPYC, Intel Xeon).", "relaxation of the lowest candidates by B3LYP-D4 in C-PCM water, in PySCF, 11 runs (33 atoms): 58 to 1,180 s each on 16 vCPUs (AMD EPYC, Intel Xeon).", "search by a learned potential (OrbMol-v2) plus a model of solvation, 6 runs (15 to 33 atoms): 151 to 3,006 s each on 16 vCPUs (AMD EPYC, Intel Xeon).", "vibrations by B3LYP-D4 in C-PCM water, in PySCF, 17 runs (33 atoms): 840 to 2,001 s each on 32 vCPUs (AMD EPYC, Intel Xeon).", "def2-TZVPD single points in PySCF, in four functionals in SMD water, and in ωB97M-V also in C-PCM and a vacuum, 19 runs (33 atoms): 1,001 to 1,634 s each on 8 vCPUs (AMD EPYC, Intel Xeon).", "relaxation of the lowest candidates by B3LYP-D4 in C-PCM water, in PySCF (16 atoms): 190 s on 8 vCPUs (AMD EPYC).", "vibrations by B3LYP-D4 in C-PCM water, in PySCF, 3 runs (15 to 17 atoms): 131 to 237 s each on 16 vCPUs (AMD EPYC).", "relaxation of the lowest candidates by B3LYP-D4 in C-PCM water, in PySCF, 4 runs (8 to 17 atoms): 30 to 272 s each on 4 vCPUs (AMD EPYC).", "search by a learned potential (OrbMol-v2) plus a model of solvation, 2 runs (8 to 9 atoms): 22 to 208 s each on 4 vCPUs (AMD EPYC).", "vibrations by B3LYP-D4 in C-PCM water, in PySCF, 2 runs (8 to 9 atoms): 50 to 62 s each on 4 vCPUs (AMD EPYC).", "def2-TZVPD single points in PySCF, in four functionals in SMD water, and in ωB97M-V also in C-PCM and a vacuum, 5 runs (8 to 17 atoms): 44 to 324 s each on 4 vCPUs (AMD EPYC, Intel Xeon)."]}